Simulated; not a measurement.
{"formula": "CaFeOS", "space_group": "P6_3mc", "property": "effective masses", "method": {"name": "r²SCAN without spin–orbit coupling or phonons, as the bare bands' conductivity masses, averaged over each edge's carriers at 300 K", "program": "The DFT code and BoltzTraP2 26.3.1", "known_error": "We have no test on magnets or on bands as narrow as its holes', whose masses depend strongly on the functional, and whose real carriers often hop as small polarons."}, "notes": ["A carrier's mass is the harmonic mean over directions.", "The distance to the next band is the least at one k-point, among the states within 0.1 eV of the edge.", "The masses are averaged over magnetic domains.", "The moments are held in their order, which a real crystal may have lost at 300 K. Another order, even of nearly the same energy, can halve or double a heavy mass.", "The remaining notes are on the crystal's structure and ground state.", "r²SCAN can choose the wrong magnetic order, or give one to a crystal that really has none.", "r²SCAN puts the magnetic metals Cr, Fe and Co too low in energy beside many of their compounds, so this crystal's energy above the hull may be too high."], "caution": "Some of these results are doubtful; see the notes after them.", "structure": {"cell": {"a": 3.753, "c": 11.154}, "sites": [["Ca", "2b", "1/3", "2/3", 0], ["Fe", "2a", 0, 0, 0.2342], ["O", "2a", 0, 0, 0.0678], ["S", "2b", "1/3", "2/3", 0.3164]], "relaxed_in": "r²SCAN", "starting_structure": "a measured one from the Crystallography Open Database"}, "values": {"electron_mass_mₑ": 1.2, "electron_masses_by_direction_mₑ": {"in the ab plane": 1.0, "along c": 2.4}, "electron_density_of_states_mass_mₑ": 2.1, "effective_density_of_conduction_states_at_300_K_per_cm3": 7.5e+19, "distance_to_the_next_conduction_band_of_its_spin_eV": 0.0, "hole_mass_mₑ": 8.4, "hole_masses_by_direction_mₑ": {"in the ab plane": 14, "along c": 4.5}, "hole_density_of_states_mass_mₑ": 6.9, "effective_density_of_valence_states_at_300_K_per_cm3": 4.5e+20, "distance_to_the_next_valence_band_of_its_spin_eV": 0.0}, "ground_state": {"method": "r²SCAN", "program": "dft", "energy_above_hull_meV_per_atom": 44, "magnetic_order": "antiferromagnetic"}, "notes_on_the_results": {"notes": ["The gap of these bands, 0.67 eV, is well under HSE06's, 2.56, but HSE06 can overstate the gaps of such compounds, so either may be the nearer.", "The magnetic cell is twice as large as the crystal's primitive cell. That folds the bands, so the next band can be the same one, brought from another wavevector.", "The remaining notes are on the crystal's structure and ground state.", "In its magnetic order, a distortion shifts atoms by up to 0.08 Å, which is averaged out in the structure that is given.", "Without a U, the gap in r²SCAN of a compound with moments on an open d shell can be several times too narrow."]}, "run_times": {"this_property": ["r²SCAN single point with band energies, 7 runs (16 atoms, 288 k-points, spin-polarised): from 25 s (bands at 2 k-points) to 79 s (bands at 320 k-points) on 16 vCPUs (AMD EPYC), summing to 6.2 min.", "BoltzTraP2, band interpolation and Boltzmann transport (16 atoms, 12 bands, 558 irreducible k-points): 20 s on 4 vCPUs (AMD EPYC).", "Together these used 1.7 vCPU-hours."]}}